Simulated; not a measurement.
{"formula": "Te2O3F2", "space_group": "P-1", "property": "large polarons", "method": {"name": "r²SCAN+rVV10, by Fröhlich's model and Feynman's solution of it, from the band masses, the Born charges and the vibrations at Γ, with the response to a field in r²SCAN", "program": "dft", "known_error": "In our tests on six simple semiconductors and halides, the electrons' coupling lay within 20% of the value that follows from measurements in five (listed by Devreese, arXiv:cond-mat/0004497) and was half of it in CuCl (whose measured phonon we took from memory), and holes, edges of d or f bands and compounds of Pb, Bi or Po weren't tested."}, "notes": ["Spin–orbit coupling is left out. Where the edge is made of the p, d or f levels of Te, it can change a mass severalfold, and the other values change with the mass.", "Masses are in electron masses, at the polar phonons' energy from each band edge, and α is the Fröhlich coupling. The model leaves out short-range forces, which can trap a carrier whatever its α.", "Here k is in the reciprocal vectors of the cell that is given.", "The remaining notes are on the crystal's structure and ground state.", "The gap in r²SCAN+rVV10 is typically 20 to 30% too narrow, by our tests."], "values": {"electron_frohlich_coupling": 2.82, "electron_polaron_binding_meV": 156, "electron_polaron_mass_m_e": 1.6, "hole_frohlich_coupling": null, "hole_polaron_binding_meV": null, "hole_polaron_mass_m_e": null, "mean_longitudinal_polar_phonon_meV": 53}, "structure": {"cell": {"a": 5.072, "b": 6.225, "c": 6.821, "alpha": 98.32, "beta": 110.6, "gamma": 92.58}, "sites": [["Te", "2i", 0.1189, 0.4026, 0.2151], ["Te", "2i", 0.3639, 0.028, 0.7552], ["O", "2i", 0.0103, 0.8726, 0.7044], ["O", "2i", 0.14, 0.6838, 0.0665], ["O", "2i", 0.3874, 0.1504, 0.07], ["F", "2i", 0.1763, 0.4606, 0.708], ["F", "2i", 0.3897, 0.802, 0.5223]], "relaxed_in": "r²SCAN+rVV10", "starting_structure": "a calculated one from the Materials Project"}, "ground_state": {"method": "r²SCAN+rVV10", "program": "dft", "energy_above_hull_meV_per_atom": 0, "magnetic_order": "none"}, "notes_on_the_results": {"notes": ["ε∞ is 4.02 and ε₀ is 14.9, and 1/ε∞ − 1/ε₀, as a mean over directions, is 0.178. The longitudinal polar modes that screen most lie between 19 and 95 meV. One mean stands for them only roughly.", "Electrons, at a point near k = (−0.18, 0.14, 0.56): the conductivity mass is 0.86, and α uses ⟨√m⟩² = 0.90. Summed over the polar modes, α is 2.82, and with a mean phonon of 53 meV the length √(ħ/2mω) is 8.9 Å. The polaron is bound by 156 meV, and its mass is 1.6.", "Holes, at the zone-boundary point k = (0.5, 0.5, −0.5): the conductivity mass is 1.5, and α uses ⟨√m⟩² = 1.8. Summed over the polar modes, α is 4.04, and with a mean phonon of 53 meV the length √(ħ/2mω) is 6.2 Å. The polaron is bound by 227 meV, and its mass is 5.9. With the band's anisotropy, the coupling is taken to add to the polaron's mass as α = 5.01 would in a round band. By direction and band, the masses run from about 0.74 to 5.7 or more, so one mass stands for them only roughly. None of these numbers for the holes counts as a value, since in r²SCAN+rVV10 another valley, or a flat stretch of the band, lies within 0.05 eV of their edge, and the model leaves that out."]}, "run_times": {"this_property": ["r²SCAN+rVV10 finite-difference Γ-point phonons with their ground state (14 atoms, 48 k-points): 11 min on 16 vCPUs (Intel Xeon).", "r²SCAN DFPT permittivity and Born charges with their ground state (14 atoms, 48 k-points, 288-point k-mesh for the field's response in a reduced basis): 2.6 min on 16 vCPUs (AMD EPYC).", "r²SCAN+rVV10 single point with band energies, 5 runs (14 atoms, 48 k-points): from 6 s (bands at 30 k-points) to 22 s (bands at 393 k-points) on 16 vCPUs, summing to 61 s.", "r²SCAN+rVV10 single point with band energies (14 atoms, 48 k-points, bands at 1 k-point): 10 s on 4 vCPUs (AMD EPYC).", "Together these used 3.8 vCPU-hours."]}}